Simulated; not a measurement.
{"formula": "C12H22O4Pb", "space_group": "P-1", "property": "spin–orbit splittings at the band edges", "method": {"name": "r²SCAN with spin–orbit coupling", "program": "dft", "known_error": "In our tests on 11 semiconductors with no atom heavier than tellurium, r²SCAN's split-off energies were typically 5% under the measured ones (in Carrier and Wei, arXiv:cond-mat/0403409), while its gaps are usually too narrow, and its spin splittings have had only one test against measurement (Sakano et al., arXiv:1205.3005)."}, "notes": ["The bands, and so the gap, were made self-consistent with spin–orbit coupling, with no atom moved.", "The crystal has an inversion, which with time reversal keeps every level twofold, so no band's spins are split.", "Coordinates of k are in the reciprocal axes of the conventional cell.", "The remaining notes are on the crystal's structure and ground state.", "The gap in r²SCAN+rVV10 is typically 20 to 30% too narrow, by our tests.", "With spin–orbit coupling a gap in r²SCAN+rVV10 is usually too narrow, so it needn't be nearer the real one than the gap without."], "caution": "The crystal's structure or ground state is in some doubt; see the notes after the results.", "values": {"r²SCAN_gap_without_the_coupling_eV": 4.66, "r²SCAN_gap_with_the_coupling_eV": 4.38, "valence_top_at": "near k = (0.33, 0.5, −0.33)", "conduction_bottom_at": "near k = (0, 0.29, 0.04)", "valence_spin_splitting_meV": 0, "valence_spin_splitting_coefficient_α_eV_Å": 0, "conduction_spin_splitting_meV": 0, "conduction_spin_splitting_coefficient_α_eV_Å": 0}, "structure": {"cell": {"a": 4.591, "b": 7.131, "c": 20.38, "alpha": 93.45, "beta": 85.18, "gamma": 90.31}, "sites": [["Pb", "2i", 0.2206, 0.2479, 0.4647], ["H", "2i", 0.0497, 0.0633, 0.2256], ["H", "2i", 0.031, 0.1933, 0.9926], ["H", "2i", 0.1108, 0.0496, 0.099], ["H", "2i", 0.1269, 0.8091, 0.301], ["H", "2i", 0.1872, 0.2919, 0.2261], ["H", "2i", 0.1868, 0.6291, 0.9638], ["H", "2i", 0.1576, 0.7794, 0.1744], ["H", "2i", 0.2302, 0.6105, 0.8371], ["H", "2i", 0.2342, 0.2825, 0.0999], ["H", "2i", 0.2808, 0.5884, 0.7123], ["H", "2i", 0.2474, 0.5744, 0.2993], ["H", "2i", 0.2422, 0.3463, 0.8908], ["H", "2i", 0.2936, 0.5507, 0.1742], ["H", "2i", 0.3074, 0.8645, 0.9659], ["H", "2i", 0.3613, 0.8411, 0.8387], ["H", "2i", 0.2844, 0.3285, 0.7652], ["H", "2i", 0.423, 0.8132, 0.7127], ["H", "2i", 0.3376, 0.332, 0.637], ["H", "2i", 0.4436, 0.6842, 0.0666], ["H", "2i", 0.3947, 0.121, 0.8929], ["H", "2i", 0.4306, 0.0905, 0.6392], ["H", "2i", 0.4223, 0.1, 0.7645], ["C", "2i", 0.0365, 0.1957, 0.0994], ["C", "2i", 0.0156, 0.7893, 0.7749], ["C", "2i", 0.0866, 0.764, 0.6494], ["C", "2i", 0.1142, 0.7748, 0.9629], ["C", "2i", 0.1601, 0.7575, 0.8378], ["C", "2i", 0.2161, 0.7364, 0.7135], ["C", "2i", 0.2774, 0.7486, 0.4224], ["C", "2i", 0.3221, 0.7206, 0.2991], ["C", "2i", 0.3602, 0.6985, 0.1737], ["C", "2i", 0.4816, 0.7669, 0.3611], ["C", "2i", 0.4486, 0.2697, 0.8894], ["C", "2i", 0.5121, 0.752, 0.2358], ["O", "2i", 0.1721, 0.5902, 0.4348], ["O", "2i", 0.1703, 0.173, 0.3495], ["O", "2i", 0.2107, 0.8934, 0.4602], ["O", "2i", 0.2326, 0.7202, 0.5948]], "relaxed_in": "r²SCAN+rVV10", "starting_structure": "a measured one from the Crystallography Open Database"}, "ground_state": {"method": "r²SCAN+rVV10", "program": "dft", "energy_above_hull_meV_per_atom": 56, "magnetic_order": "none"}, "notes_on_the_results": {"notes": ["Without the coupling, neither edge is a threefold level that lies clear of the other bands, so no split-off energy is given.", "The remaining notes are on the crystal's structure and ground state.", "The crystal's relaxation moved far from the starting structure.", "Its volume ends 9% smaller than in the measured structure from which it began. The calculation leaves out thermal and zero-point expansion."]}, "run_times": {"this_property": ["r²SCAN single point, 2 runs (78 atoms): 9 s (18 k-points) and 30 s (64 k-points) on 16 vCPUs.", "r²SCAN single point with band energies, 2 runs (78 atoms, 18 k-points): 15 s (bands at 65 k-points) and 22 s (bands at 43 k-points) on 16 vCPUs.", "r²SCAN+SOC single point with band energies (78 atoms, 18 k-points, with a search for the band edges over many further k-points): 24 s on 16 vCPUs (AMD EPYC).", "Together these used 27 vCPU-minutes."]}}